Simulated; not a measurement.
{"formula": "ScNiCu", "space_group": "Cmcm", "property": "optical response and colour of a metal", "method": {"name": "r²SCAN", "program": "dft", "known_error": "In our tests on 21 metals, its reflectance near 633 nm missed the measured one by 4 percentage points in the median, but by 19 to 28 in copper, TiN and AuAl₂, and in an earlier test by 38 in VN."}, "notes": ["The spectrum is that of independent particles, without local fields or spin–orbit coupling. The free electrons' damping isn't calculated, but taken as 0.1 eV. The transitions between bands are smeared by 0.1 eV, and their lifetimes, which would smooth peaks and dips, are left out.", "A reflectance is a flat surface's at normal incidence, and the colour is that of its mirror reflection in daylight. They and ε are means over polarisations. The film is free-standing and has that mean ε, and the sunlight is AM1.5G. The sphere is far smaller than the wavelength, and a value for a range is a mean over photon energy.", "r²SCAN puts the filled d bands of Cu too high, so any transitions from them begin too low, in a true metal by some tenths of an eV.", "The lowest plasmon is taken as the first energy at which ε₁ rises through zero with an ε₂ under 2, or under 5 if that zero is sharp. The strongest peak of energy loss can lie far higher. Over 8 eV ε₁ often grazes zero, so the plasmon can be many eV wide, and another zero could have counted. Its energy hasn't been tested against measurement."], "structure": {"cell": {"a": 3.939, "b": 8.754, "c": 5.051}, "sites": [["Sc", "4c", 0, 0.2937, 0.25], ["Ni", "4c", 0, 0.5885, 0.25], ["Cu", "4a", 0, 0, 0]], "relaxed_in": "r²SCAN", "starting_structure": "a calculated one from the Alexandria database"}, "values": {"unscreened_plasma_energy_of_free_electrons_eV": 4.31, "least_unscreened_plasma_energy_over_polarisations_eV": 3.79, "polarisation_of_plasmon_and_onset": "along a", "lowest_plasmon_eV": 13.34, "interband_onset_eV": null, "reflectance_percent": {"450 nm": 56, "550 nm": 55, "633 nm": 58, "650 nm": 58}, "permittivity_at_633_nm": {"ε1": -3.4, "ε2": 19}, "interband_ε2": {"0.5 eV": 90, "0.75 eV": 40, "1 eV": 24, "1.25 eV": 22, "1.5 eV": 24, "2 eV": 19, "3 eV": 11, "5 eV": 8.6}, "plasmonic_quality_−ε1/ε2_at_633_nm": 0.17, "colour_CIELAB": {"L*": 79, "a*": 2, "b*": 0, "C*": 2}, "sunlight_absorbed_by_an_opaque_piece_percent": 38, "daylight_through_a_10_nm_film_percent": 25, "width_of_hyperbolic_range_eV": 0.0, "absorption_of_a_small_sphere_in_water_um2_per_um3": {"400 to 700 nm": 17, "700 to 1350 nm": 5.8}, "mean_interband_ε2_from_800_to_2500_nm": 34}, "ground_state": {"method": "r²SCAN", "program": "dft", "energy_above_hull_meV_per_atom": 14, "magnetic_order": "none"}, "notes_on_the_results": {"notes": ["The free electrons' plasma energy is 4.31 eV (4.6 along a, 3.8 along b and 4.5 along c). The plasmon is given for light polarised along a, where the crystal conducts best. With the transitions between bands, the lowest plasmon lies at 13.34 eV, where that polarisation's ε₁ rises through zero and ε₂, with the free electrons' part, is 1.1.", "For light polarised along a, the ε₂ of the transitions between bands is already over 1 at 0.3 eV, the lowest energy that is looked at, so no onset is given. A clear window, in which it stays under 1 just above the plasmon, is looked for only where the plasmon lies under 5 eV.", "At 633 nm, by axis, ε is −3.9 + 16i along a, 3.8 + 22i along b and −9.9 + 20i along c. Depending on the polarisation, it reflects 56% along a, 53% along b and 65% along c, a contrast of 12 points.", "The absorption of a small sphere of it in water has no strong, clear peak between 0.5 and 5 eV, but rises to 63 μm² per μm³ by 5 eV. The sphere's plasmon needs ε₁ near −3.5 and a small ε₂.", "From 1.18 eV to 2.15 eV, ε₁ is negative for one polarisation and positive for another, and that is the widest of several such stretches. But to count as hyperbolic it has to be larger in size than ε₂ in both, and no such range is 0.05 eV wide. Within that stretch it comes nearest at 1.80 eV, where ε is −4.0 + 15i along a, 5.1 + 20i along b and −10 + 25i along c."]}, "run_times": {"this_property": ["r²SCAN single point with independent-particle optics (6 atoms, 672 k-points, 336-point k-mesh for the optics, 98 bands, k·p interpolation between the k-points): 68 s on 4 vCPUs (AMD EPYC)."]}}